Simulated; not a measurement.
{"formula": "La1.5Y0.5BiO2", "space_group": "I4/mmm", "property": "random alloy", "of": {"alloy": "(La1-xYx)2BiO2", "x": 0.25}, "method": {"name": "r²SCAN on a special quasirandom cell of 60 atoms, at 0 K and without the entropy of mixing; the gap is HSE06's without spin–orbit coupling, from that cell's highest filled level to its lowest empty one", "program": "The DFT code, and icet 4.0 for the arrangement"}, "notes": ["The gap is that of one small arrangement, whose outermost levels may lie on a few atoms, so it can differ in a larger cell.", "Neither end member was found to have moments, and the cell was calculated without spin.", "Spin–orbit coupling is left out, which may narrow the gap.", "The distances are means over each shared site's 4 nearest atoms.", "Our list of phases has no other structure of this formula, so none was compared."], "values": {"band_gap_eV": 0.27, "mixing_energy_meV_per_atom": 3.0, "interaction_parameter_eV_per_shared_site": 0.04, "formation_energy_eV_per_atom": -2.929, "density_g_per_cm3": 7.13, "volume_Å3_per_atom": 23.0, "volume_above_vegards_law_percent": 1.0, "mean_nearest_neighbour_distances_Å": {"La–O": 2.37, "Y–O": 2.24}}, "structure": {"cell": {"a": 4.038, "c": 14.104}, "sites": [[{"La": 0.75, "Y": 0.25}, "4e", 0, 0, 0.3336], ["Bi", "2a", 0, 0, 0], ["O", "4d", 0, 0.5, 0.25]], "relaxed_in": "r²SCAN", "starting_structure": "one between the relaxed La2BiO2 and Y2BiO2, both begun in the structure of La2BiO2, which is a calculated one from the Materials Project"}, "ground_state": {"method": "r²SCAN", "program": "dft", "energy_above_hull_meV_per_atom": 3}, "notes_on_the_results": {"notes": ["By a learned potential, La2BiO2 would distort in this structure and gain 10 meV per atom. Its energy and volume leave that out, while the alloy's cell was free to distort, so the mixing energy may be too low, and the departure from Vegard's law may be the distortion's.", "The structure is the supercell's average, in La2BiO2's symmetry, and the atoms lie up to 0.55 Å from its sites. A learned potential took the relaxation's first steps, and DFT finished it.", "The formation energy is relative to double hcp La, hcp Y (ferromagnetic in r²SCAN, unlike the real metal; the moments lower it by about 40 meV per atom), rhombohedral Bi and O₂ molecules."], "on_the_method": {"known_error": "In our tests on 27 semiconductors to which it gave under 1 eV, HSE06 missed the measured gap by 0.2 eV on average."}}, "run_times": {"this_property": ["r²SCAN single point, 10 runs (5 atoms): from 6 s (288 k-points, light settings) to 14 s (72 k-points, spin-polarised) on 4 vCPUs, summing to 92 s.", "r²SCAN single point (60 atoms, 80 k-points): 5.0 min on 16 vCPUs (AMD EPYC).", "r²SCAN relaxation, 3 runs: from 6 s (5 atoms, 400 k-points, spin-polarised, 5 steps) to 3.9 min (60 atoms, 36 k-points, 4 steps) on 16 vCPUs (AMD EPYC), summing to 4.2 min.", "r²SCAN relaxation (5 atoms, 400 k-points, 6 steps): 12 s on 4 vCPUs (AMD EPYC).", "r²SCAN single point with band energies, 2 runs (5 atoms, 400 k-points): 11 s (bands at 172 k-points) and 14 s (bands at 210 k-points) on 4 vCPUs (AMD EPYC).", "r²SCAN single point with band energies, 4 runs (60 atoms, 3×3×3 k-mesh): from 2.2 min (bands at 15 k-points) to 9.5 min (bands at 108 k-points) on 16 vCPUs (AMD EPYC), summing to 22 min.", "r²SCAN single point with density of states (5 atoms, 147 k-points, 1,176-point k-mesh for the density of states): 10 s on 4 vCPUs (AMD EPYC).", "r²SCAN+SOC single point with density of states (5 atoms, 147 k-points, 1,176-point k-mesh for the density of states): 9 s on 16 vCPUs (AMD EPYC).", "The learned potential PET-MAD, first guess at the structure, which DFT may not use (5 atoms): 15 s on 4 vCPUs (AMD EPYC).", "The learned potential PET-MAD, relaxations of the shaken end members, with the choice of their supercell (60 atoms): 72 s on 4 vCPUs (AMD EPYC).", "icet and the learned potential PET-MAD, search for a special quasirandom structure, and its relaxation to start DFT from (60 atoms): 48 s on 4 vCPUs (AMD EPYC).", "r²SCAN relaxation, unconverged, 3 runs (60 atoms, 36 k-points): from 6.0 min to 7.0 min (both of those: 6 steps) on 16 vCPUs (AMD EPYC), summing to 20 min.", "HSE06 single point with band energies, 5 runs (60 atoms, 4 k-points): from 7.6 min (bands at 6 k-points) to 14 min (bands at 15 k-points) on 32 vCPUs (AMD EPYC), summing to 60 min.", "Together these used 46 vCPU-hours.", "Of these, the runs added for a random alloy's supercell (methods run: r²SCAN, a learned potential, HSE06) used 46 vCPU-hours.", "A calculation may also rest on runs that weren't added for it.", "Its runs, timed or not, include those on its pure end members."]}}